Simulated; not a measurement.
{"formula": "YZnPS", "space_group": "R-3m", "property": "relaxed structure and formation energy", "method": {"name": "r²SCAN+rVV10", "program": "dft", "known_error": "On layered crystals in our tests, it missed measured formation enthalpies by 0.08 eV per atom and volumes by 1.9% on average. Its competing phases and elements may have used any of our builds. Put on one zero, their energies agreed within 0.13 meV per atom in nine of ten, but about one magnetic run in fifty ended in another state."}, "notes": ["The hull is built from a list of measured and predicted phases of these elements, in the same method. Most of those were relaxed by a learned potential and then loosely by DFT, which in a few left the potential's cell as it was.", "In our tests the cohesive energies of 22 transition metals missed by 0.4 eV per atom on average, and a compound carries its elements' errors in proportion.", "Our list of phases has no other structure of this formula, so none was compared.", "The gap in r²SCAN+rVV10 is typically 20 to 30% too narrow, by our tests."], "structure": {"cell": {"a": 4.016, "c": 37.388}, "sites": [["Y", "6c", 0, 0, 0.0941], ["Zn", "6c", 0, 0, 0.3092], ["P", "6c", 0, 0, 0.3761], ["S", "6c", 0, 0, 0.2069]], "relaxed_in": "r²SCAN+rVV10", "before_relaxation": {"source": "a calculated one from the Alexandria database", "space_group": "R-3m", "cell": {"a": 4.044, "c": 39.715}, "sites": [["Y", "6c", 0, 0, 0.0894], ["Zn", "6c", 0, 0, 0.3104], ["P", "6c", 0, 0, 0.3743], ["S", "6c", 0, 0, 0.2133]]}}, "values": {"formation_energy_eV_per_atom": -1.363, "energy_above_hull_meV_per_atom": 80, "cohesive_energy_eV_per_atom": 4.53, "band_gap_eV": 1.34, "gap_is_direct": false, "least_direct_gap_eV": 1.44, "density_g_per_cm3": 4.15, "volume_Å3_per_atom": 21.75, "magnetic_order": "none", "dimensions_of_bonding": 2, "is_polar": false, "nearest_neighbours_Å": {"Zn–P": 2.42, "Y–S": 2.61}, "neighbours": {"Y": "3 S at 2.61 Å and 3 P at 3.01 Å [YS₃P₃ octahedron, angles 84 to 100°]", "Zn": "4 P (3 at 2.42 and 1 at 2.50 Å) and 3 Zn at 2.94 Å [ZnP₄ tetrahedron]", "P": "4 Zn (3 at 2.42 and 1 at 2.50 Å) and 3 Y at 3.01 Å", "S": "3 Y at 2.61 Å"}, "shortest_distances_of_other_pairs_Å": {"Y–Zn": 3.5}, "lowest_mixture_of_other_formulas": [{"formula": "YZn3P3", "space_group": "P6_3/mmc", "share_of_atoms": 0.583, "formation_energy_eV_per_atom": -0.74, "structure_is_from": "the Materials Project"}, {"formula": "Y2S3", "space_group": "Pnma", "share_of_atoms": 0.417, "formation_energy_eV_per_atom": -2.427, "structure_is_from": "the Materials Project"}], "energy_above_that_mixture_meV_per_atom": 80}, "notes_on_the_results": {"notes": ["DFT reaches this structure both by itself and after a learned potential has taken the relaxation's first steps. No distortion of lower symmetry was looked for, except any that an order of spins or orbitals brings, so the crystal may be unstable against one.", "Through its 3 P and 3 S, Y shares edges with 6 Y and 3 Zn, and corners with 6 Zn. Through its 4 P, Zn shares edges with 3 Y and 3 Zn, and corners with 6 Y and 6 Zn (Zn–P–Zn 112°).", "The strongest bonds, judged by their lengths, form layers, and the shortest contact between those is S–S at 3.80 Å.", "The formation energy is relative to hcp Y (ferromagnetic in r²SCAN+rVV10, unlike the real metal; the moments lower that metal by about 40 meV per Y atom), hcp Zn, black P (measured enthalpies usually start from red P or else from white P, which lies higher) and orthorhombic S₈.", "The Y₂S₃ in the mixture lies 10 meV per atom below a measured form, which is in space group P2_1/m (COD 4030479).", "No moments survive from a start with parallel spins.", "The band gap is indirect, from Γ to the zone-boundary point k = (0, 0.5, 1). The least direct gap lies at Γ. Here k is in the reciprocal axes of the conventional cell."]}, "run_times": {"relaxation_and_ground_state": ["The learned potential PET-MAD, first guess at the structure, which DFT may not use (8 atoms): 14 s on 4 vCPUs (Intel Xeon).", "r²SCAN+rVV10 single point, 2 runs (8 atoms, 64 k-points, spin-polarised): 8 to 9 s each on 4 vCPUs (AMD EPYC).", "r²SCAN+rVV10 relaxation, 3 runs (8 atoms): from 7 s (49 k-points, 4 steps) to 13 s (64 k-points, 8 steps) on 4 vCPUs (AMD EPYC), summing to 30 s.", "r²SCAN+rVV10 relaxation (8 atoms, 256 k-points, 3 steps): 8 s on 16 vCPUs (AMD EPYC).", "r²SCAN+rVV10 single point with band energies, 2 runs (8 atoms, 64 k-points): 5 s (bands at 8 k-points) and 9 s (bands at 48 k-points) on 4 vCPUs (AMD EPYC).", "Together these used 7.1 vCPU-minutes."]}}